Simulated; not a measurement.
{"formula": "ScV2", "space_group": "I4/mmm", "property": "magnetic ground state among collinear orders", "method": {"name": "r²SCAN", "program": "dft", "known_error": "On metals of V to Ni other than oxides and halides in our tests, it told rightly whether a magnet has a net moment or is an antiferromagnet in 82 of 96, made strong magnets' net moments 14% too large on average, and gave moments to 13 of 22 that have no magnetic order. Its competing phases and elements may have used any of our builds. Put on one zero, their energies agreed within 0.13 meV per atom in nine of ten, but about one magnetic run in fifty ended in another state."}, "notes": ["The moments are spins alone, and a site's is that within a sphere whose radius is about 0.4 of its atom's shortest bond.", "Plain r²SCAN's moments in the antiferromagnetic metals that we tested were about right where the measured ones are large, but 1 to 2 μB too high where those are about 2 μB or less. Plain r²SCAN also gives moments, small or large, to many metals that have no magnetic order.", "r²SCAN's large moments on V made several metals' volumes over 5% too large in our tests."], "caution": "Some of these results are doubtful; see the notes after them.", "structure": {"cell": {"a": 3.277, "c": 9.722}, "sites": [["Sc", "2a", 0, 0, 0], ["V", "4e", 0, 0, 0.3049]], "relaxed_in": "r²SCAN", "starting_structure": "a calculated one from the Alexandria database"}, "values": {"magnetic_order": "antiferromagnetic", "kind_of_order_is_decided_in_this_method": true, "net_moment_μB_per_formula_unit": 0.0, "site_moments_μB": {"V": [1.5, -1.5]}, "list_of_orders": [{"order": "the ground state's order (spins opposed in all of the V–V pairs at 2.55 Å and all at 3.79 Å)", "energy_meV_per_magnetic_atom": -84}, {"order": "spins opposed in all of the V–V pairs at 2.55 Å and none at 3.79 Å", "energy_meV_per_magnetic_atom": -80}, {"order": "spins opposed in half of the V–V pairs at 2.55 Å and all at 3.79 Å", "energy_meV_per_magnetic_atom": -35}, {"order": "spins opposed in half of the V–V pairs at 2.55 Å and none at 3.79 Å (1.0 μB on V)", "energy_meV_per_magnetic_atom": -19.4}, {"order": "no moments", "energy_meV_per_magnetic_atom": 0}]}, "ground_state": {"method": "r²SCAN", "program": "dft", "energy_above_hull_meV_per_atom": 104}, "notes_on_the_results": {"notes": ["By their coarse meshes of k-points, the list's energies can be several meV off.", "Spins are opposed in all of the V–V pairs at 2.55 Å and in none at 3.28 Å. The spins form alternating (101) layers, 1.2 to 1.9 Å apart.", "This is the lowest state found from 16 collinear starts. The list's distances and energies, per V, are from rougher runs with fewer k-points, on one structure close to the final one. With the two compared states relaxed and with the full k-points, this state lies 34 meV per V below the state without moments."]}}